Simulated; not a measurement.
{"formula": "AgZn4Ga4", "space_group": "I4/mmm", "property": "Bader charges", "method": {"name": "r²SCAN, with Bader's analysis of the density", "program": "our DFT code", "known_error": "In our tests on over 100 crystals, our DFT code's and VASP's mean charges of an element differed by 0.01 e in the median, and by about 0.3 e at most, in perchlorates, where our DFT code's match a calculation with all the electrons."}, "notes": ["A Bader charge is not an oxidation state: in a salt it's usually smaller, and in an alloy it also counts how the atoms share the space.", "Our own script averages the atoms' charges, and gives any maximum of the density on a bond between two like atoms of a non-metal or metalloid to those atoms.", "Electrons between the atoms, as in an electride, count as an atom's unless the density has a maximum there."], "structure": {"cell": {"a": 8.515, "c": 3.98}, "sites": [["Ag", "2a", 0, 0, 0], ["Zn", "8h", 0.334, 0.334, 0], ["Ga", "8i", 0.3275, 0, 0]], "relaxed_in": "r²SCAN", "starting_structure": "a calculated one from the Alexandria database"}, "values": {"mean_charges_e": {"Ag": -0.3, "Zn": 0.11, "Ga": -0.04}, "mean_basin_volumes_Å3": {"Ag": 18.0, "Zn": 14.7, "Ga": 16.9}}, "ground_state": {"method": "r²SCAN", "program": "our DFT code", "energy_above_hull_meV_per_atom": 117, "magnetic_order": "none"}, "run_times": {"this_property": ["Our DFT code, r²SCAN single point with Bader charges (9 atoms, 648 k-points): 22 s on 4 vCPUs (AMD EPYC)."]}}